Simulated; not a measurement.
{"formula": "Ba2NpVO6", "space_group": "C2/m", "property": "altermagnetism and spin splitting", "method": {"name": "r²SCAN+U (U = 1 eV on Np and 1 eV on V)", "program": "dft", "known_error": "Its classing of a given order agreed with a second analysis for all 137 antiferromagnets in our tests, so it is as sure as the calculated order and structure."}, "notes": ["These values belong to the calculated collinear order, which may well not be the real one, and another order would have others.", "The values leave out spin–orbit coupling.", "The remaining notes are on the crystal's structure and ground state.", "The moments on neptunium are the spins alone, without the orbital moment, which opposes the spin and is usually as large or larger. The real moments on neptunium, and their order, may be quite different, or they may vanish.", "In our tests on oxides, the gap in r²SCAN with a U missed measured ones by 0.5 eV on average, and was about as often too wide as too narrow.", "With spin–orbit coupling a gap in r²SCAN+U is usually too narrow, so it needn't be nearer the real one than the gap without.", "r²SCAN+U can choose the wrong magnetic order, or give one to a crystal that really has none.", "With a U, an order of the d orbitals can distort a crystal far more than it really does."], "caution": "The crystal's structure or ground state is in some doubt; see the notes after the results.", "structure": {"cell": {"a": 10.195, "b": 5.902, "c": 5.915, "beta": 125.06}, "sites": [["Ba", "4i", 0.2498, 0, 0.7485], ["Np", "2a", 0, 0, 0], ["V", "2d", 0, 0.5, 0.5], ["O", "4i", 0.2489, 0, 0.2443], ["O", "8j", 0.0035, 0.2603, 0.2644]], "relaxed_in": "r²SCAN+U (U = 1 eV on Np and 1 eV on V)", "starting_structure": "a calculated one from the Alexandria database"}, "values": {"is_altermagnet": false, "largest_spin_moment_within_a_sphere_μB": 1.79}, "ground_state": {"method": "r²SCAN+U", "program": "dft", "energy_above_hull_meV_per_atom": 58, "magnetic_order": "antiferromagnetic"}, "notes_on_the_results": {"notes": ["In the calculated order, spins are opposed in 2/3 of the Np–V pairs at 4.18 Å and in 2/3 of the Np–Np pairs at 5.91 Å. The real crystal's pattern can be another.", "It isn't an altermagnet, since a translation takes one spin's atoms to the other's, which makes the two spins' bands the same at every k-point. None of the orders that were searched is one.", "The remaining notes are on the crystal's structure and ground state.", "The crystal's structure is within 0.1 Å of space group Fm-3m.", "The crystal's relaxation began in space group Fm-3m with 10 atoms in the primitive cell, and didn't keep that symmetry.", "The lowest calculated mixture of competing phases rests on the fitted energy of V, with which that metal's compounds are usually off by 0.1 eV for each of its atoms, and seldom by over 0.3. Alloys and other metal-rich compounds of V are left out in r²SCAN+U, and one of them might lower the mixture."]}}